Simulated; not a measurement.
{"material": "amorphous Ni₈₃P₁₁Zr₆", "nominal_atomic_percent": {"Ni": 83.0, "P": 11.0, "Zr": 6.0}, "how_its_cells_were_made": "The learned potential PET-MAD-S 1.6 cooled 6 melts of about 100 atoms (starting temperature 1600 to 1700 K) at 17 to 53 K/ps, with its pressure corrected to DFT's, to 45% of their starting temperature, and then to 300 K in a few ps. VASP, in r²SCAN at one k-point, with collinear spin from a ferromagnetic start, then relaxed each glass's atoms and volume at 0 K. So fast a quench leaves more disorder than a real glass has, and the composition may really crystallise or unmix.", "cell": "Number 5 of 5. One cell's values scatter about the glass's.", "atoms_in_the_cell": {"Ni": 81, "P": 10, "Zr": 6}, "structure": {"method": "A learned potential's quench, relaxed in r²SCAN by VASP.", "cubic_cell_side_angstrom": 10.311, "positions_angstrom": {"Ni": [[7.33, 6.92, 3.47], [1.76, 7.21, 8.36], [4.53, 1.79, 0.0], [2.33, 9.26, 4.35], [5.36, 9.53, 7.71], [7.2, 8.38, 6.67], [8.51, 1.43, 9.68], [4.49, 4.85, 5.94], [1.29, 3.95, 3.12], [4.96, 7.25, 6.83], [0.86, 0.87, 0.05], [4.99, 6.4, 2.63], [3.73, 0.89, 6.87], [0.24, 6.15, 7.02], [3.74, 3.41, 3.82], [5.09, 1.24, 2.53], [9.63, 3.41, 4.38], [5.08, 3.58, 1.66], [1.02, 8.31, 6.22], [9.47, 4.45, 2.06], [2.65, 7.88, 2.33], [1.45, 7.03, 4.24], [8.19, 4.13, 8.26], [6.09, 1.41, 8.46], [1.31, 4.11, 0.69], [1.89, 4.58, 8.41], [2.62, 6.32, 6.37], [8.34, 1.96, 7.32], [9.19, 7.62, 5.55], [6.06, 7.52, 8.99], [1.79, 9.75, 8.41], [5.76, 4.58, 3.88], [9.87, 8.2, 8.03], [10.29, 3.08, 9.45], [8.65, 1.18, 4.45], [4.93, 9.88, 5.01], [3.26, 1.15, 4.34], [3.87, 5.9, 8.46], [3.73, 8.31, 8.98], [2.58, 6.29, 0.1], [7.41, 5.76, 9.86], [4.27, 3.36, 7.94], [6.71, 6.01, 5.65], [10.29, 9.71, 4.42], [6.65, 7.39, 1.12], [9.67, 6.04, 3.8], [8.29, 3.65, 0.27], [9.19, 9.87, 0.92], [6.75, 1.98, 0.79], [6.05, 3.7, 9.68], [7.34, 3.19, 5.38], [8.14, 6.54, 7.71], [1.54, 0.39, 6.06], [3.22, 8.85, 6.61], [8.82, 5.11, 5.93], [3.91, 7.41, 4.57], [0.38, 1.36, 7.95], [9.26, 10.03, 6.49], [8.34, 8.0, 9.8], [3.16, 5.08, 2.07], [3.07, 10.01, 0.54], [0.94, 1.62, 4.01], [2.44, 2.1, 9.01], [10.16, 8.21, 2.74], [7.69, 9.86, 8.4], [0.93, 6.15, 1.92], [8.93, 6.7, 1.41], [0.97, 4.92, 5.26], [3.52, 4.0, 10.13], [6.05, 5.29, 7.84], [10.27, 3.69, 7.1], [7.41, 0.4, 2.45], [6.81, 0.51, 6.26], [7.02, 5.03, 1.79], [5.51, 8.82, 2.84], [5.07, 5.7, 0.3], [1.31, 10.17, 2.32], [7.69, 9.25, 4.4], [5.08, 2.38, 5.62], [7.34, 2.84, 2.92], [4.38, 7.88, 0.82]], "P": [[6.44, 1.26, 4.27], [3.6, 9.9, 2.69], [3.0, 5.38, 4.31], [10.1, 1.8, 5.91], [3.84, 0.29, 8.9], [9.75, 10.05, 9.06], [6.37, 3.22, 7.3], [7.91, 4.78, 3.87], [5.98, 7.92, 4.92], [8.03, 8.66, 2.25]], "Zr": [[10.04, 5.67, 9.54], [9.67, 1.91, 1.91], [0.99, 8.37, 0.32], [2.66, 2.17, 1.76], [6.11, 9.84, 0.21], [2.37, 3.01, 6.16]]}}, "density": {"method": "The volume that VASP's r²SCAN gave after the learned potential's quench.", "known_error": "Against 31 measured amorphous metals it was 3% high on average, and its root-mean-square error in a change was 9%.", "g_per_cm3": 8.5}}